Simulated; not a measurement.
{"film": "amorphous In–Ga–Zn oxide (In:Ga:Zn = 2:1:2)", "defect": "an oxygen vacancy", "method": "Plane-wave PAW DFT in VASP 6.6.1, with the potentials In_d, Ga_d_GW, Zn, O and H, at 450 eV, in a periodic amorphous cell of about 72 metal atoms, made self-consistent at the one k-point (¼, ¼, ¼). Each run begins with a rough one in PBEsol, which in a charged cell gives a BRMIX warning, as it starts from neutral atoms. Every run is a single point at a structure that r²SCAN relaxed in our DFT code, in a cell that a learned potential had quenched. A defect's structure is a minimum from a search about one site. It needn't be the lowest there, nor its charge the stable one. The cell has one defect for about 100 O, and a uniform background cancels any charge. Its O are matched to the perfect film's by the least movement, which also names any vacant site, and a distance from the defect is from the nearest of that site and its H. r²SCAN and LAK are meta-GGAs, and HSE06 is a screened hybrid. A shift is a core electron's binding energy, as XPS sees it, less its element's mean in the perfect cell. An initial-state shift has no hole, and is that of the depth of r²SCAN's 1s level, for the metals too. A shift with the hole comes from the cost in total energy of taking an electron from one atom's O 1s, In 3d, Ga 2p or Zn 2p shell and out of the cell, while the valence electrons relax, without spin, and the atoms and the other core electrons are held. That cost less the 1s level's depth is set against its mean over eight O, or two atoms of that metal, drawn at random from the perfect cell, and the difference is added to the initial-state shift. A defect's cell is aligned with the perfect one on the levels of the half of the atoms that lie furthest from the defect. The atoms described are any hydroxyl's O, the nearest metal to any H on metal and, where electrons are trapped, the nearby metal or pair of metals whose spheres gain most s electrons in r²SCAN. Beside an H, those must also match the metals that hold the electrons in our DFT code. If that leaves no O or no metal, the most changed one is added, which is that within 4 Å whose 1s level the defect moves most, up or down. In, Ga and Zn count as bonded to O within 2.65, 2.35 and 2.5 Å, and to H within 2.45, 2.2 and 2.25, and H to O within 1.3.", "film's_making": "The film is modelled by 7 cubic, periodic and stoichiometric cells of 161 atoms, with no surface and no hydrogen of their own. A learned potential cooled each from a melt, at 10 K/ps from 1,900 to 700 K, at no pressure. 1 more of this film's cells was dropped for beginning to crystallise. r²SCAN relaxed the cells to zero pressure, though a cube keeps a shear stress of about 1 GPa, and aged them: it put a vacancy (neutral, and +2) or a proton at each O, or a hydride beside each metal atom, relaxed, undid that and relaxed again, and kept any form that was over 0.04 eV lower with no O–O or metal–metal bond. A wider search can still find lower ones. A sputtered or ALD film isn't made so, and its structure may differ.", "known_errors": "An initial-state shift can have the wrong sign beside a defect: in our first 450 or so defects, r²SCAN's hole added 0.4 to 1.0 eV at a hydroxyl, and took 0.3 to 1.0 eV from a metal with trapped electrons, 0.2 ± 0.1 from a hydride's metal and 0.1 ± 0.2 from an O beside a vacancy. Beside a charged defect that was alone, with no free carriers, the shifts would be roughly 0.2 eV higher for each positive charge and lower for each negative one, which can be 100% of them, and that isn't added. The few drawn atoms leave the zero of the shifts with a hole unsure by about 0.04 eV, or 8% of a shift of 0.5 eV. In five defects' cells, a cutoff of 600 eV or four k-points moved r²SCAN's shifts by at most 0.01 eV, or 2% of their mean size. Between gases, such shifts were within about 5% of those of PySCF with all electrons, though each metal had only two or three gases. No larger cell was tried, and no second code has repeated a film.", "lab_check": "Against hydroxyls' measured O 1s shifts in eight crystalline hydroxides and oxyhydroxides, r²SCAN's were 14% (0.16 eV) off on average, mostly too small, which passes our bar of 25%. LAK's and HSE06's were 12% off. In amorphous InGaZnO₄, ZnGa₂O₄ and ZnAl₂O₄, seven separations of O 1s from a metal's line, less the same in that metal's own oxide, were 92% (0.23 eV) off in r²SCAN, which misses that bar, though the sources themselves scatter by 0.1 to 0.3 eV. The shifts of metal–metal bonds in GaSe and InSe had the right sign and were 33% too small, but are too few for a test. No shift at a vacancy or a hydride was checked.", "series": "XPS shifts: oxygen vacancies in amorphous In–Ga–Zn oxide (In:Ga:Zn = 2:1:2)", "cell": {"name": "cell 5, site 159", "atoms_with_no_defect": "In28 Ga14 Zn28 O91", "side_Å": 12.76, "film's_density_g/cm³": 6.03}, "charge": "0", "metals_about_the_vacant_site_in_the_perfect_film": "GaZn3", "atoms_within_4_Å_of_the_defect_or_described_below,_by_their_numbers_in_this_cell,_xyz_in_Å": "the vacant site: 0.00 0.00 0.00; Zn 64: -0.22 -0.27 1.10; Ga 29: -1.02 -1.26 -1.00; Zn 49: -1.48 1.55 -0.79; O 95: 1.68 0.36 1.55; Zn 55: 2.59 -0.25 -0.05; O 120: -2.27 -0.28 1.65; O 75: -2.07 0.09 -1.94; O 100: 1.05 0.72 -2.74; O 117: -0.22 -1.62 -2.67; O 96: -0.23 2.92 -1.09; O 110: -0.12 -1.42 2.82; O 89: 0.73 -3.16 -0.02; O 144: 2.95 1.77 -0.40; O 146: -2.49 -2.39 -0.65; Zn 62: 0.90 -2.93 1.83; O 94: 2.89 -1.59 -1.40; In 17: 1.69 2.51 -1.93; Zn 56: 1.83 -1.16 -2.98; In 24: -0.77 0.34 -3.66; Zn 43: 1.75 -0.56 3.32; O 99: -3.24 1.98 -0.21; In 8: 2.87 2.16 1.67", "about_this_form": ["In r²SCAN this form's highest filled level lies 0.3 to 0.7 eV under the conduction edge. "], "atoms": [{"line": "O 1s of atom 110", "is": "the most changed O within 4 Å", "neighbours_(and_how_many_O_each_metal_has)": "Ga at 1.89 Å (5 O), Zn at 2.07 Å (3 O), Zn at 2.07 Å (4 O), Zn at 2.12 Å (5 O), Zn at 2.32 Å (4 O)", "from_the_defect_Å": 3.16, "in_the_perfect_film": "Ga at 1.91 Å (5 O), Zn at 1.97 Å (4 O), Zn at 2.01 Å (5 O), Zn at 2.06 Å (4 O)", "moved_from_there_Å": 0.15, "initial-state_shift_in_r²SCAN_eV": 0.06, "of_which_the_change_from_the_perfect_film_eV": 0.41, "shift_with_the_hole_eV": {"r²SCAN": 0.03, "LAK": 0.0, "HSE06": 0.01}}, {"line": "Zn 2p of atom 64", "is": "a metal with a share of the trapped electrons", "neighbours": "O at 2.05, 2.07 and 2.13 Å; nearest metal Ga at 2.46 Å", "from_the_defect_Å": 1.16, "in_the_perfect_film": "O at 2.01, 2.02, 2.03, 2.05 and 2.40 Å; nearest metal Ga at 2.79 Å", "moved_from_there_Å": 1.08, "s_electrons_gained_in_r²SCAN": 0.12, "initial-state_shift_in_r²SCAN_eV": 0.96, "of_which_the_change_from_the_perfect_film_eV": 1.19, "shift_with_the_hole_eV": {"r²SCAN": 0.29, "LAK": 0.24, "HSE06": 0.22}}, {"line": "Ga 2p of atom 29", "is": "a metal with a share of the trapped electrons", "neighbours": "O at 1.88, 1.89 and 1.95 Å; nearest metal Zn at 2.46 Å", "from_the_defect_Å": 1.91, "in_the_perfect_film": "O at 1.86, 1.88, 1.90, 1.98 and 2.33 Å; nearest metal Zn at 2.85 Å", "moved_from_there_Å": 0.15, "s_electrons_gained_in_r²SCAN": 0.12, "initial-state_shift_in_r²SCAN_eV": -0.11, "of_which_the_change_from_the_perfect_film_eV": 0.01, "shift_with_the_hole_eV": {"r²SCAN": -0.74, "LAK": -0.78, "HSE06": -0.81}}], "other_atoms_within_4_Å": {"columns": "the atom (and its neighbours), its distance from the defect in Å, its initial-state shift in r²SCAN, and the change in that from the perfect film, in eV", "rows": ["Zn 49 (3 O, was 4 O) 2.29 0.59 0.74", "O 95 (InZn3) 2.31 0.12 0.31", "Zn 55 (4 O) 2.60 0.66 0.48", "O 120 (In2GaZn) 2.82 -0.24 0.39", "O 75 (InGaZn2) 2.84 -0.14 0.35", "O 100 (In2Zn2) 3.02 -0.67 -0.05", "O 117 (InGaZn2) 3.13 -0.15 0.01", "O 96 (InZn2, was InZn3) 3.13 0.15 -0.02", "O 89 (InZn2, was InGaZn2) 3.25 -0.07 -0.39", "O 144 (In3Zn) 3.47 0.60 0.14", "O 146 (InGaZn) 3.51 -0.29 -0.04", "Zn 62 (4 O) 3.57 -0.20 -0.05", "O 94 (Zn4) 3.59 0.21 0.06", "In 17 (5 O) 3.59 0.14 -0.10", "Zn 56 (5 O) 3.69 -0.54 -0.04", "In 24 (6 O) 3.76 -0.36 0.02", "Zn 43 (5 O, was 4 O) 3.79 -0.06 -0.02", "O 99 (In2Zn2) 3.80 -0.17 0.21", "In 8 (5 O) 3.96 0.27 0.17"]}, "initial-state_shifts_in_r²SCAN_of_the_cell's_90_O": {"mean_change_from_the_perfect_film_of_the_12_within_4_Å_eV": 0.11, "greatest_eV": {"here": 1.15, "at_the_same_sites_in_the_perfect_film": 1.16}, "number_over_+0.8_eV": {"here": 2, "at_the_same_sites_in_the_perfect_film": 4}}, "mean_seconds_for_one_hole_on_16_vCPUs,_with_the_last_two_starting_from_r²SCAN's_orbitals": {"the start in PBEsol": 238, "r²SCAN": 376, "LAK": 513, "HSE06": 2678}, "run_times": ["r²SCAN ground state, with core levels and field gradients, in VASP, 2 runs (160 to 161 atoms): 564 to 667 s each on 16 vCPUs (AMD EPYC).", "single points with a core hole in r²SCAN, then LAK, then HSE06, in VASP, 3 runs (160 atoms): 3,415 to 4,524 s each on 16 vCPUs (AMD EPYC, Intel Xeon).", "LAK ground state, with core levels and field gradients, in VASP (160 atoms): 649 s on 16 vCPUs (Intel Xeon).", "HSE06 ground state, with core levels and field gradients, in VASP (160 atoms): 2,897 s on 16 vCPUs (Intel Xeon)."]}